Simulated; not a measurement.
{"formula": "Tl3CePu2Te6", "space_group": "C2/m", "property": "band gap", "method": {"name": "HSE06, without phonons or spin–orbit coupling", "program": "dft", "known_error": "We have no test on such magnets, and in our tests on four magnetic dioxides of actinides HSE06 missed the measured gap by 0.3 eV on average."}, "notes": ["The least direct gap is taken within one spin.", "Spin–orbit coupling, which is left out, may narrow this gap.", "In our tests on 202 insulators with thallium, it took 0.15 eV off the gap in the median, and up to 1.0.", "HSE06 with spin–orbit coupling isn't set up here for magnets.", "Coordinates of k are in the reciprocal axes of the conventional cell.", "The remaining notes are on the crystal's structure and ground state.", "r²SCAN leaves the 4f electron of trivalent Ce at the Fermi level, which can make an insulator a metal. A partly filled 4f shell has several states in r²SCAN, and a calculation can end in one that is up to 0.1 eV per atom above the lowest.", "A partly filled 5f shell has several states in r²SCAN, and a calculation can end in one that is up to 0.1 eV per atom above the lowest, with another gap and another ranking of the magnetic orders.", "r²SCAN+rVV10 can choose the wrong magnetic order, or give one to a crystal that really has none."], "caution": "The crystal's structure or ground state is in some doubt; see the notes after the results.", "values": {"band_gap_eV": 1.44, "gap_type": "between opposite spins", "valence_top_at": "zone-boundary point k = (0, 0, 0.5)", "conduction_bottom_at": "zone-boundary point k = (0, 1, 0)", "least_direct_gap_eV": 1.59, "least_direct_gap_at": "zone-boundary point k = (0, 0, 0.5)", "band_gap_with_spin_orbit_eV": null}, "structure": {"cell": {"a": 7.843, "b": 13.723, "c": 8.44, "beta": 108.38}, "sites": [["Tl", "2a", 0, 0, 0], ["Tl", "4g", 0, 0.3342, 0], ["Ce", "2d", 0, 0.5, 0.5], ["Pu", "4h", 0, 0.167, 0.5], ["Te", "4i", 0.2349, 0, 0.719], ["Te", "8j", 0.2423, 0.3316, 0.721]], "relaxed_in": "r²SCAN+rVV10", "starting_structure": "a calculated one from the Alexandria database"}, "ground_state": {"method": "r²SCAN+rVV10", "program": "dft", "energy_above_hull_meV_per_atom": 0, "band_gap_eV": 0.44, "magnetic_order": "ferrimagnetic", "kind_of_order_is_decided_in_this_method": false}, "notes_on_the_results": {"notes": ["The valence top is in the minority spin, and the conduction bottom in the other.", "The remaining notes are on the crystal's structure and ground state.", "The ground state's moments on plutonium are the spins alone, without the orbital moments that spin–orbit coupling brings. The real moments on plutonium, and their order, may be quite different, or they may vanish.", "The magnetic order is undecided, since most of the net moment is that of Ce spins, alone or in chains or layers, on which the other spins' couplings largely cancel, and no order was obtained that differs only in that these alternate."]}, "run_times": {"this_property": ["HSE06 single point with band energies (12 atoms, 3×3×3 k-mesh, bands at 6 k-points, spin-polarised): 39 min on 16 vCPUs (Intel Xeon).", "HSE06 single point with band energies (12 atoms, 3×3×3 k-mesh, bands at 6 k-points, spin-polarised): 11 min on 32 vCPUs (Intel Xeon).", "PBEsol+U single point, 2 runs (12 atoms, 8 k-points, spin-polarised): 23 s to 5.0 min each on 4 vCPUs (Intel Xeon).", "PBEsol+U search for the lowest filling of the orbitals (12 atoms, 8 k-points, spin-polarised, light settings): 6.3 min on 4 vCPUs (Intel Xeon).", "Together these used 17 vCPU-hours."]}}